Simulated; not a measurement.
{"formula": "CuMoO4", "space_group": "P-1", "property": "magnetic ground state among collinear orders", "method": {"name": "r²SCAN+U (U = 3 eV on Cu and 2.7 eV on Mo)", "program": "dft", "known_error": "It can choose the wrong order, or give one to a crystal that really has none, and on three antiferromagnets of divalent Cu in our tests, r²SCAN with a U made the strongest coupling 1.3 to 1.9 times the measured one. Its competing phases and elements may have used any of our builds. Put on one zero, their energies agreed within 0.13 meV per atom in nine of ten, but about one magnetic run in fifty ended in another state."}, "notes": ["The moments are spins alone, and a site's is that within a sphere whose radius is about 0.4 of its atom's shortest bond.", "A label such as Cu1 counts that element's sites, in the structure's order.", "A crystal with this formula and space group has been made, but this one began from another, predicted structure, and needn't have the same arrangement of atoms.", "In our tests on ten oxides and oxychlorides of divalent Cu, the gap in r²SCAN with a U missed measured ones by 0.4 eV on average, and was from 1.0 too narrow to 0.4 too wide."], "caution": "Some of these results are doubtful; see the notes after them.", "values": {"magnetic_order": "antiferromagnetic", "kind_of_order_is_decided_in_this_method": true, "net_moment_μB_per_formula_unit": 0.0, "site_moments_μB": {"Cu1": [0.72, -0.72], "Cu2": [0.72, -0.72], "O1": [0.12, -0.12], "O2": [0.12, -0.12], "O3": [0.05, -0.05], "O4": [0.05, -0.05]}, "list_of_orders": [{"order": "the ground state's order (spins opposed in none of the Cu1–Cu2 pairs at 2.91 Å, all at 3.16 Å, none of the Cu1–Cu1 pairs at 5.00 Å, none of the Cu2–Cu2 pairs at 5.01 Å and all at 5.10 Å)", "energy_meV_per_magnetic_atom": -1.7}, {"order": "spins opposed in none of the Cu1–Cu2 pairs at 2.91 Å, all at 3.16 Å, none of the Cu1–Cu1 pairs at 5.00 Å, none of the Cu2–Cu2 pairs at 5.01 Å and none at 5.10 Å", "energy_meV_per_magnetic_atom": -1.6}, {"order": "spins opposed in none of the Cu1–Cu2 pairs at 2.91 Å, none at 3.16 Å, all of the Cu1–Cu1 pairs at 5.00 Å, none of the Cu2–Cu2 pairs at 5.01 Å and all at 5.10 Å", "energy_meV_per_magnetic_atom": -1.6}, {"order": "parallel spins", "energy_meV_per_magnetic_atom": 0}, {"order": "spins opposed in all of the Cu1–Cu2 pairs at 2.91 Å, none at 3.16 Å, none of the Cu1–Cu1 pairs at 5.00 Å, all of the Cu2–Cu2 pairs at 5.01 Å and none at 5.10 Å", "energy_meV_per_magnetic_atom": 0.3}]}, "structure": {"cell": {"a": 6.336, "b": 7.101, "c": 7.418, "alpha": 73.9, "beta": 72.89, "gamma": 85.21}, "sites": [["Cu", "2i", 0.1836, 0.1872, 0.1614], ["Cu", "2i", 0.1899, 0.8029, 0.5005], ["Mo", "2i", 0.2178, 0.2311, 0.6402], ["Mo", "2i", 0.2199, 0.7721, 0.9952], ["O", "2i", 0.1334, 0.1856, 0.4329], ["O", "2i", 0.142, 0.8606, 0.7548], ["O", "2i", 0.1439, 0.8101, 0.2475], ["O", "2i", 0.1435, 0.157, 0.9205], ["O", "2i", 0.2065, 0.5241, 0.0434], ["O", "2i", 0.2148, 0.4802, 0.5914], ["O", "2i", 0.5001, 0.1723, 0.088], ["O", "2i", 0.5034, 0.8308, 0.419]], "relaxed_in": "r²SCAN+U (U = 3 eV on Cu and 2.7 eV on Mo)", "starting_structure": "a calculated one from the Open Quantum Materials Database"}, "ground_state": {"method": "r²SCAN+U", "program": "dft", "energy_above_hull_meV_per_atom": 17}, "notes_on_the_results": {"notes": ["By their coarse meshes of k-points, the list's energies can be several meV off.", "The crystal lies 17 meV per atom above another structure of this formula, a measured one (COD 1535336) in space group P-1 too but with its atoms arranged differently.", "Spins are parallel out to 2.91 Å, and opposed in all of the Cu1–Cu2 pairs at 3.16 Å and in all of the Cu2–Cu2 pairs at 3.54 Å. The spins form (102) layers 1.1 to 1.3 Å apart, three up and three down.", "This is the lowest state found from 35 collinear starts. The list's distances and energies, per Cu, are from rougher runs with fewer k-points, on the structure relaxed from parallel spins. With the full k-points, and relaxed only where that promised a gain, this state lies 1.7 meV per Cu below parallel spins. Relaxing this order promised next to no gain, so its structure is the one to which the parallel start relaxed. The list leaves out further states, from −1.5 up.", "The electrons with a U may settle in several states, and this is the lowest that a search found in this cell."]}}